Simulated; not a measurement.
{"formula": "ZrNiSn", "space_group": "F-43m", "property": "the gap in a hybrid made for molecules, with unscreened exchange at long range", "method": {"name": "a long-range corrected hybrid, starting from the crystal as relaxed in r²SCAN", "program": "dft", "settings": {"hybrid": "LC-wPBE"}, "run_in": "LC-ωPBE", "as_run": ["The DFT code calculated the crystal as relaxed in r²SCAN, with no atom moved, in LC-ωPBE, which has no exact exchange at short range and 100% at long range, on PBE."], "in_general": "CAM-B3LYP (Yanai et al., 2004) and LC-ωPBE (Vydrov and Scuseria, 2006) lack a crystal's screening. Spin–orbit coupling and zero-point motion are left out. Allowing for those, in our tests CAM-B3LYP's gaps were 1 to 3 eV too wide in semiconductors and main-group oxides, and LC-ωPBE's 4 to 5, reaching 5 and 7 with partly filled d shells. CAM-B3LYP was within about 1 eV in alkali halides and alkaline-earth fluorides. The DFT code gives the levels and the moments. Our own scripts find the band edges, taking levels between the k-mesh's points from a like hybrid of shorter range."}, "notes": ["The DFT code calculated the crystal as relaxed in r²SCAN, with no atom moved, in LC-ωPBE, which has no exact exchange at short range and 100% at long range, on PBE."], "values": {"band_gap_by_LC-ωPBE_in_eV": 4.01}, "structure": {"cell": {"a": 6.114}, "sites": [["Zr", "4a", 0, 0, 0], ["Ni", "4c", 0.25, 0.25, 0.25], ["Sn", "4b", 0.5, 0.5, 0.5]], "relaxed_in": "r²SCAN", "starting_structure": "a calculated one from the Materials Project"}, "notes_on_the_results": {"notes": ["Band gap (LC-ωPBE): 4.01 eV, indirect, from Γ to X. The least direct gap is 5.35 eV, at X. r²SCAN's own gap is 0.61 eV, and its least direct gap is 1.16 eV."]}, "run_times": {"this_calculation": ["LC-ωPBE single point (3 atoms, 7×7×7 k-mesh): 21 s on 16 vCPUs (AMD EPYC).", "The DFT code, double-range-separated hybrid single point with band energies (3 atoms, 7×7×7 k-mesh, bands at 2 k-points): 30 s on 16 vCPUs (AMD EPYC).", "Together these used 14 vCPU-minutes."]}}